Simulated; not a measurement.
{"material": "amorphous Ho₂Mg₂O₅ on monolayer MoSe₂", "family": "amorphous insulators on monolayer channels", "design": {"channel": "MoSe2", "host": "Mg", "guest": "Ho", "share": 0.5, "nitrogen": 0}, "what": "one periodic stack of amorphous Ho₂Mg₂O₅ and monolayer MoSe₂, with two interfaces", "formula": "Ho30Mg30Mo12H8O79Se24", "method": "A stack is periodic, with one perfect trigonal prismatic sheet of 12 formula units between the two faces of a film of the insulator. The film was melted and quenched alone by the learned potential PET-MAD, with every mass set to 25 u, and four hydrogens on each face, which extra anions balance (two H₂O in an oxide). Restraints kept it within 21 Å, the anions apart, and each hydrogen on an anion near its face. That potential, with D3's dispersion, laid the sheet on the film and set the stack's height. Then r²SCAN+rVV10 relaxed its atoms for up to about eight steps at Γ, and r²SCAN at one other k-point lined up the sheet and the film's middle by the potentials at their atoms. The insulator's edges are medians over 6 cells of the glass alone, which PET-MAD quenched and r²SCAN relaxed. They are from PBE0 with 1/ε∞ of exact exchange, in one snapshot of PET-MAD's zero-point and 300 K vibrations. The sheet is cut from the 2H crystal, as r²SCAN+rVV10 relaxes that. Its edges are the free sheet's in HSE06, each moved as spin–orbit coupling moves r²SCAN's. The code is our DFT code, but for the crystal, the spin–orbit shifts and the glass's ε∞, which are VASP's.", "check_against_measurements": {"summary": "This method failed its check, against 20 barriers for holes by photoemission on MoS₂ and WS₂ of one or more layers. A change of insulator was 1.31 eV off (root mean square), where 0.5 was allowed and predicting no change gives 1.28. The values were 1.0 eV off, and the worst, one each of TiO₂ and ZnO, 2.5 eV. Three changes of channel on silica were 0.95 eV off, against 0.57. Six conduction edges by internal photoemission were from 0.4 eV too low to 1.4 eV too high. These figures are from before hydrogen was tethered to the anions in the melt. The channel's gap, which the barrier for electrons subtracts, is unchecked, as are the density, the permittivity and the bonds.", "properties": {}}, "known_limit": "Where our DFT code holds a lanthanide's 4f shell in the core, it uses pslibrary's PAW files with an added f projector. That projector was set by agreement with VASP, so a repeat in VASP isn't wholly independent.", "caveats": ["The barriers rest on the dipoles of the film's faces, which the potential and the assumed amount of hydrogen set, and the standard errors leave that out. The potential feels no long-range field, and nothing keeps a film unpolarised. So a stack's barriers are for the film's middle, between faces whose own can differ by 2 eV. An insulator that is grown on a sheet may meet it quite differently, and its screening of the sheet's gap isn't included.", "A stack has a gap if r²SCAN gives it over 0.3 eV at its one k-point. The others are averaged in, and the mean is unsound if they are the majority.", "The learned potential treated Ho as Y. DFT has Ho with its 4f shell in the core, so the edges leave out any 4f levels.", "By our own rule, a cell is partly crystallised if its cations' strongest Bragg peak is over half a perfect crystal's. Glassy ones have 0.15 to 0.4 of it, and some lie between.", "The hybrid's gaps of these glasses can miss those of real films by about 2 eV either way. Silica's is 9.9 eV against a measured 8.9 (Afanas'ev and Stesmans, 2000).", "The quick quench leaves defects in some films, such as molecules of water, or silicon with under four anions."], "this_stack": {"electron_barrier_ev": 2.619, "hole_barrier_ev": 1.311, "r2scan_gap_at_one_k_point_ev": 1.369}, "mean_of_all_stacks": {"electron_barrier_ev": 3.032, "hole_barrier_ev": 0.902, "percent_with_a_gap": 100.0}, "partly_crystallised": false, "strongest_bragg_peak_of_the_cations": 0.346, "closest_pair_across_without_hydrogen": {"atoms": "Se–O", "angstrom": 2.97}, "hydrogens_on_no_anion": 0, "oxygens_with_two_or_more_hydrogens": 0, "quench_ps": 14.1, "structure_from_learned_potential": {"lattice_angstrom": [[11.46, 0.0, 0.0], [-5.73, 9.924, 0.0], [0.0, 0.0, 25.809]], "sites_fractional": [["Mo", 0.1858, 0.6667, 0.0626], ["Se", 0.855, 0.3326, 0.9986], ["Se", 0.8516, 0.3318, 0.127], ["Mo", 0.3527, 0.9987, 0.0608], ["Se", 0.019, 0.6643, 0.9976], ["Se", 0.0183, 0.667, 0.1262], ["Mo", 0.1847, 0.1664, 0.0614], ["Se", 0.8504, 0.8312, 0.9971], ["Se", 0.8527, 0.8328, 0.1258], ["Mo", 0.3526, 0.5, 0.0627], ["Se", 0.0174, 0.1651, 0.9983], ["Se", 0.0175, 0.1629, 0.1264], ["Mo", 0.5179, 0.8326, 0.0621], ["Se", 0.1857, 0.4996, 0.9995], ["Se", 0.1859, 0.4997, 0.1274], ["Mo", 0.5176, 0.3318, 0.0621], ["Se", 0.1852, 0.9991, 0.9968], ["Se", 0.1869, 0.0005, 0.123], ["Mo", 0.6846, 0.6668, 0.0621], ["Se", 0.3522, 0.3339, 0.9976], ["Se", 0.3509, 0.3318, 0.1261], ["Mo", 0.8511, 0.9981, 0.0618], ["Se", 0.5175, 0.6659, 0.9983], ["Se", 0.519, 0.6668, 0.1265], ["Mo", 0.6866, 0.1664, 0.0619], ["Se", 0.3515, 0.831, 0.9973], ["Se", 0.3521, 0.8343, 0.1261], ["Mo", 0.8538, 0.4985, 0.0622], ["Se", 0.5201, 0.1664, 0.9976], ["Se", 0.5183, 0.1652, 0.1257], ["Mo", 0.0179, 0.8318, 0.0609], ["Se", 0.6868, 0.499, 0.999], ["Se", 0.6849, 0.4991, 0.1253], ["Mo", 0.0194, 0.3314, 0.0635], ["Se", 0.6847, 0.999, 0.9976], ["Se", 0.6852, 0.9995, 0.1258], ["O", 0.4437, 0.6551, 0.3878], ["Mg", 0.9671, 0.8338, 0.578], ["O", 0.3131, 0.641, 0.7288], ["O", 0.5462, 0.0066, 0.6422], ["Ho", 0.8957, 0.5603, 0.4931], ["O", 0.9076, 0.3927, 0.4491], ["Mg", 0.5584, 0.3607, 0.5489], ["O", 0.9287, 0.0939, 0.4754], ["O", 0.8056, 0.137, 0.2518], ["O", 0.5325, 0.2391, 0.7172], ["Mg", 0.6437, 0.1918, 0.6691], ["O", 0.6469, 0.9577, 0.545], ["O", 0.7357, 0.3445, 0.9026], ["Mg", 0.9599, 0.396, 0.3694], ["Mg", 0.3187, 0.4129, 0.2418], ["Ho", 0.4064, 0.3271, 0.7727], ["O", 0.5377, 0.5572, 0.7804], ["Mg", 0.4984, 0.903, 0.4884], ["Ho", 0.5635, 0.1276, 0.7917], ["O", 0.37, 0.868, 0.4296], ["O", 0.5806, 0.1803, 0.3399], ["O", 0.8245, 0.6629, 0.4452], ["Mg", 0.6542, 0.6574, 0.6469], ["O", 0.9487, 0.6047, 0.709], ["O", 0.5432, 0.5286, 0.4855], ["O", 0.0243, 0.1381, 0.5984], ["O", 0.8374, 0.6607, 0.7845], ["O", 0.1521, 0.5179, 0.3777], ["O", 0.3569, 0.2965, 0.5368], ["Ho", 0.2304, 0.9189, 0.4745], ["Ho", 0.8583, 0.5392, 0.6287], ["Ho", 0.5894, 0.3842, 0.3126], ["Ho", 0.5462, 0.3315, 0.8898], ["Ho", 0.8515, 0.2813, 0.8601], ["Ho", 0.142, 0.2385, 0.8355], ["O", 0.3824, 0.7048, 0.5183], ["O", 0.2555, 0.4138, 0.4547], ["Mg", 0.2487, 0.1419, 0.2594], ["Mg", 0.9035, 0.2941, 0.7349], ["Ho", 0.177, 0.6515, 0.5617], ["O", 0.7135, 0.1186, 0.7318], ["Ho", 0.9258, 0.8992, 0.4629], ["O", 0.0625, 0.306, 0.696], ["O", 0.8769, 0.4085, 0.7882], ["O", 0.5875, 0.7761, 0.6742], ["O", 0.1152, 0.9448, 0.235], ["Mg", 0.7563, 0.8566, 0.332], ["O", 0.4304, 0.1066, 0.8605], ["Ho", 0.1327, 0.1499, 0.6881], ["O", 0.6854, 0.071, 0.8433], ["O", 0.6183, 0.9071, 0.3199], ["O", 0.0626, 0.8799, 0.4072], ["O", 0.0522, 0.3226, 0.8929], ["Mg", 0.8499, 0.0362, 0.5498], ["O", 0.4121, 0.9436, 0.7552], ["O", 0.3191, 0.0962, 0.4202], ["O", 0.9533, 0.2056, 0.7996], ["Ho", 0.4092, 0.298, 0.453], ["O", 0.3578, 0.3311, 0.861], ["Ho", 0.3664, 0.4976, 0.5326], ["O", 0.5523, 0.2322, 0.6024], ["Mg", 0.8982, 0.4779, 0.2784], ["O", 0.7298, 0.4261, 0.2467], ["O", 0.0004, 0.6825, 0.565], ["O", 0.3273, 0.5514, 0.2885], ["Ho", 0.6982, 0.2635, 0.4148], ["Mg", 0.5028, 0.6776, 0.7388], ["Ho", 0.3576, 0.0035, 0.6186], ["O", 0.5408, 0.6244, 0.5848], ["Ho", 0.0031, 0.2028, 0.2925], ["O", 0.4101, 0.7045, 0.8511], ["O", 0.0114, 0.4028, 0.2932], ["O", 0.1553, 0.2412, 0.2388], ["O", 0.1102, 0.9699, 0.5285], ["Ho", 0.9947, 0.3243, 0.6181], ["O", 0.2174, 0.1216, 0.7694], ["O", 0.3111, 0.7991, 0.3105], ["O", 0.1589, 0.7574, 0.7824], ["O", 0.8238, 0.8391, 0.5376], ["Mg", 0.2468, 0.9582, 0.7592], ["Mg", 0.5556, 0.9291, 0.7104], ["O", 0.2583, 0.0238, 0.3145], ["O", 0.1632, 0.8917, 0.6879], ["O", 0.2775, 0.1403, 0.6319], ["O", 0.6419, 0.0766, 0.4548], ["O", 0.7605, 0.8676, 0.41], ["Ho", 0.2794, 0.6515, 0.4366], ["O", 0.7261, 0.6637, 0.3358], ["O", 0.7392, 0.5145, 0.5542], ["Ho", 0.9481, 0.8019, 0.7148], ["Mg", 0.6968, 0.6632, 0.8233], ["O", 0.8161, 0.4535, 0.3545], ["O", 0.1492, 0.2202, 0.3566], ["Ho", 0.5135, 0.8103, 0.6006], ["O", 0.5905, 0.8506, 0.7733], ["Mg", 0.1559, 0.0541, 0.3683], ["Mg", 0.7798, 0.0453, 0.4226], ["O", 0.5952, 0.564, 0.8855], ["O", 0.758, 0.8538, 0.8484], ["O", 0.4175, 0.3262, 0.2667], ["Mg", 0.1717, 0.5915, 0.305], ["O", 0.0675, 0.5415, 0.6306], ["Mg", 0.3313, 0.7547, 0.7932], ["Mg", 0.4072, 0.5304, 0.8445], ["O", 0.9402, 0.9843, 0.7238], ["Ho", 0.3958, 0.9893, 0.3597], ["Ho", 0.803, 0.0088, 0.7749], ["Mg", 0.1883, 0.1447, 0.5676], ["Mg", 0.6837, 0.6493, 0.5353], ["Ho", 0.6386, 0.1482, 0.541], ["Ho", 0.9145, 0.6852, 0.3617], ["O", 0.649, 0.4897, 0.669], ["Mg", 0.1779, 0.8459, 0.2786], ["O", 0.0332, 0.6651, 0.2967], ["O", 0.8556, 0.7442, 0.6402], ["Ho", 0.1733, 0.6975, 0.6915], ["Ho", 0.0267, 0.3112, 0.4849], ["O", 0.8262, 0.3392, 0.6653], ["Mg", 0.5837, 0.8672, 0.8496], ["O", 0.5926, 0.3398, 0.8091], ["O", 0.4004, 0.9797, 0.5343], ["Ho", 0.7243, 0.4513, 0.7428], ["O", 0.1479, 0.4397, 0.5509], ["Ho", 0.6167, 0.6358, 0.4115], ["Mg", 0.4481, 0.7413, 0.3187], ["Mg", 0.9797, 0.6089, 0.7886], ["O", 0.3364, 0.3561, 0.6949], ["O", 0.8585, 0.2374, 0.5496], ["O", 0.3082, 0.7846, 0.6217], ["Mg", 0.4632, 0.3074, 0.658], ["O", 0.2553, 0.4105, 0.7929], ["Ho", 0.2932, 0.4311, 0.3641], ["O", 0.4872, 0.417, 0.3815], ["O", 0.8361, 0.19, 0.3687], ["Mg", 0.6937, 0.0997, 0.3127], ["Mg", 0.2373, 0.4453, 0.722], ["O", 0.594, 0.2915, 0.4824], ["O", 0.1233, 0.6812, 0.4783], ["O", 0.9478, 0.968, 0.3115], ["H", 0.7062, 0.4265, 0.2111], ["H", 0.7671, 0.0791, 0.2223], ["H", 0.9837, 0.9442, 0.2815], ["H", 0.0654, 0.9171, 0.2032], ["H", 0.6192, 0.6126, 0.9177], ["H", 0.0965, 0.3751, 0.9232], ["H", 0.3837, 0.032, 0.8839], ["H", 0.8107, 0.8758, 0.8796]]}, "structure_after_r2scan": {"lattice_angstrom": [[11.46, 0.0, 0.0], [-5.73, 9.924, 0.0], [0.0, 0.0, 25.809]], "sites_fractional": [["Mo", 0.2339, 0.6574, 0.0627], ["Se", 0.8996, 0.3236, 0.9977], ["Se", 0.8994, 0.3235, 0.1271], ["Mo", 0.4008, 0.9904, 0.0621], ["Se", 0.0679, 0.6567, 0.9975], ["Se", 0.0663, 0.6568, 0.1266], ["Mo", 0.2324, 0.1558, 0.0623], ["Se", 0.8995, 0.8227, 0.9973], ["Se", 0.9004, 0.8237, 0.1263], ["Mo", 0.4003, 0.4902, 0.0628], ["Se", 0.0666, 0.1558, 0.9979], ["Se", 0.0653, 0.1544, 0.1271], ["Mo", 0.5658, 0.8244, 0.0627], ["Se", 0.2334, 0.49, 0.9988], ["Se", 0.233, 0.4892, 0.1274], ["Mo", 0.5669, 0.3231, 0.0618], ["Se", 0.2337, 0.9901, 0.9974], ["Se", 0.2343, 0.9896, 0.126], ["Mo", 0.733, 0.6573, 0.0624], ["Se", 0.3991, 0.3235, 0.9981], ["Se", 0.3998, 0.3222, 0.1268], ["Mo", 0.9, 0.9898, 0.0617], ["Se", 0.5657, 0.6582, 0.999], ["Se", 0.5668, 0.6577, 0.1272], ["Mo", 0.7336, 0.1583, 0.0619], ["Se", 0.3997, 0.8234, 0.9976], ["Se", 0.3999, 0.8244, 0.1272], ["Mo", 0.9003, 0.4897, 0.0617], ["Se", 0.5671, 0.1571, 0.9969], ["Se", 0.5673, 0.1575, 0.1266], ["Mo", 0.0668, 0.8231, 0.0618], ["Se", 0.7338, 0.4907, 0.9971], ["Se", 0.7336, 0.4902, 0.1253], ["Mo", 0.0656, 0.3216, 0.063], ["Se", 0.7327, 0.9904, 0.9976], ["Se", 0.7341, 0.9914, 0.1263], ["O", 0.4276, 0.6567, 0.389], ["Mg", 0.9558, 0.8362, 0.5779], ["O", 0.3013, 0.6385, 0.7281], ["O", 0.5333, 0.004, 0.6411], ["Ho", 0.8839, 0.5662, 0.4935], ["O", 0.8925, 0.3967, 0.4514], ["Mg", 0.5494, 0.3623, 0.5516], ["O", 0.9167, 0.0976, 0.4748], ["O", 0.7862, 0.1513, 0.2509], ["O", 0.5227, 0.238, 0.7173], ["Mg", 0.633, 0.1909, 0.6675], ["O", 0.6317, 0.9571, 0.5439], ["O", 0.7308, 0.3351, 0.9046], ["Mg", 0.944, 0.4024, 0.3712], ["Mg", 0.3046, 0.4261, 0.2431], ["Ho", 0.3981, 0.3237, 0.7717], ["O", 0.5275, 0.5541, 0.7787], ["Mg", 0.4837, 0.9033, 0.4878], ["Ho", 0.5587, 0.1296, 0.7896], ["O", 0.3543, 0.8682, 0.4296], ["O", 0.5698, 0.1922, 0.3426], ["O", 0.8106, 0.6698, 0.447], ["Mg", 0.6434, 0.656, 0.6453], ["O", 0.9377, 0.6012, 0.7078], ["O", 0.5282, 0.534, 0.4847], ["O", 0.0172, 0.143, 0.5993], ["O", 0.827, 0.6585, 0.7824], ["O", 0.1375, 0.5118, 0.3802], ["O", 0.3494, 0.3031, 0.5391], ["Ho", 0.2173, 0.9215, 0.4747], ["Ho", 0.8491, 0.5404, 0.6277], ["Ho", 0.5712, 0.3854, 0.3163], ["Ho", 0.5433, 0.3303, 0.8869], ["Ho", 0.8463, 0.2756, 0.8577], ["Ho", 0.1342, 0.2289, 0.8319], ["O", 0.3665, 0.7033, 0.5168], ["O", 0.2418, 0.3995, 0.4537], ["Mg", 0.2269, 0.1612, 0.2712], ["Mg", 0.8932, 0.293, 0.7327], ["Ho", 0.164, 0.6534, 0.5605], ["O", 0.7046, 0.1166, 0.7301], ["Ho", 0.9115, 0.9035, 0.4636], ["O", 0.0529, 0.3069, 0.6937], ["O", 0.8635, 0.4028, 0.7875], ["O", 0.5746, 0.7745, 0.672], ["O", 0.108, 0.9675, 0.2391], ["Mg", 0.7339, 0.8647, 0.3332], ["O", 0.4328, 0.1095, 0.8608], ["Ho", 0.1207, 0.151, 0.6859], ["O", 0.6802, 0.0716, 0.8408], ["O", 0.5949, 0.9205, 0.325], ["O", 0.0482, 0.889, 0.4068], ["O", 0.0361, 0.2954, 0.8929], ["Mg", 0.8378, 0.0392, 0.5502], ["O", 0.4051, 0.9437, 0.7565], ["O", 0.313, 0.1025, 0.4235], ["O", 0.947, 0.204, 0.797], ["Ho", 0.4004, 0.3061, 0.4557], ["O", 0.3509, 0.3258, 0.8596], ["Ho", 0.3527, 0.4988, 0.5317], ["O", 0.5392, 0.2277, 0.6023], ["Mg", 0.881, 0.4913, 0.2817], ["O", 0.7115, 0.4367, 0.2505], ["O", 0.9895, 0.6847, 0.5646], ["O", 0.3099, 0.5591, 0.2907], ["Ho", 0.6855, 0.2709, 0.4175], ["Mg", 0.4928, 0.6757, 0.7371], ["Ho", 0.3459, 0.0002, 0.6178], ["O", 0.5258, 0.6239, 0.5839], ["Ho", 0.9873, 0.2167, 0.2889], ["O", 0.4037, 0.7026, 0.8497], ["O", 0.9921, 0.4132, 0.2943], ["O", 0.1401, 0.2583, 0.235], ["O", 0.0968, 0.9723, 0.5272], ["Ho", 0.9839, 0.3269, 0.6164], ["O", 0.2077, 0.1201, 0.7695], ["O", 0.2925, 0.803, 0.3135], ["O", 0.1476, 0.7535, 0.7811], ["O", 0.8118, 0.8422, 0.5382], ["Mg", 0.2378, 0.956, 0.7576], ["Mg", 0.5461, 0.9277, 0.7091], ["O", 0.2561, 0.0341, 0.3183], ["O", 0.1533, 0.8858, 0.6871], ["O", 0.2642, 0.1347, 0.6318], ["O", 0.6257, 0.0808, 0.4549], ["O", 0.7438, 0.8715, 0.4114], ["Ho", 0.264, 0.6546, 0.4373], ["O", 0.7133, 0.6748, 0.3373], ["O", 0.7285, 0.5193, 0.5542], ["Ho", 0.9413, 0.8008, 0.7138], ["Mg", 0.6878, 0.6635, 0.821], ["O", 0.801, 0.4627, 0.358], ["O", 0.1494, 0.2195, 0.3438], ["Ho", 0.4993, 0.8089, 0.5993], ["O", 0.5851, 0.8486, 0.771], ["Mg", 0.1627, 0.0674, 0.374], ["Mg", 0.7649, 0.0498, 0.4235], ["O", 0.594, 0.5584, 0.8837], ["O", 0.7515, 0.8551, 0.8457], ["O", 0.401, 0.342, 0.2718], ["Mg", 0.1551, 0.5977, 0.3078], ["O", 0.0559, 0.5423, 0.6286], ["Mg", 0.3197, 0.7522, 0.7926], ["Mg", 0.3973, 0.5259, 0.8427], ["O", 0.9337, 0.9836, 0.7223], ["Ho", 0.3916, 0.9935, 0.3611], ["Ho", 0.7961, 0.0089, 0.772], ["Mg", 0.179, 0.1463, 0.5673], ["Mg", 0.6704, 0.6518, 0.5342], ["Ho", 0.6257, 0.1474, 0.5407], ["Ho", 0.8961, 0.691, 0.3648], ["O", 0.639, 0.4875, 0.6674], ["Mg", 0.1629, 0.8585, 0.2823], ["O", 0.0162, 0.6771, 0.3001], ["O", 0.8464, 0.7432, 0.6405], ["Ho", 0.1617, 0.6936, 0.69], ["Ho", 0.0124, 0.3133, 0.4842], ["O", 0.8163, 0.3384, 0.6629], ["Mg", 0.5772, 0.8672, 0.8464], ["O", 0.5871, 0.3402, 0.8081], ["O", 0.384, 0.9773, 0.5343], ["Ho", 0.7147, 0.4524, 0.7407], ["O", 0.1336, 0.4432, 0.548], ["Ho", 0.6018, 0.6415, 0.4121], ["Mg", 0.4296, 0.747, 0.3213], ["Mg", 0.9685, 0.6049, 0.7873], ["O", 0.3247, 0.3512, 0.6954], ["O", 0.8457, 0.2342, 0.5493], ["O", 0.2957, 0.7817, 0.6207], ["Mg", 0.4506, 0.3027, 0.6577], ["O", 0.2454, 0.4054, 0.7925], ["Ho", 0.2827, 0.4331, 0.3647], ["O", 0.475, 0.4234, 0.3837], ["O", 0.8252, 0.1987, 0.3708], ["Mg", 0.684, 0.1145, 0.3149], ["Mg", 0.2266, 0.4422, 0.722], ["O", 0.5821, 0.2952, 0.4844], ["O", 0.1089, 0.6866, 0.4772], ["O", 0.9018, 0.9869, 0.2994], ["H", 0.6879, 0.4378, 0.2149], ["H", 0.7464, 0.0726, 0.2292], ["H", 0.9524, 0.9586, 0.2777], ["H", 0.0556, 0.9471, 0.2079], ["H", 0.6199, 0.6104, 0.9152], ["H", 0.0838, 0.3477, 0.9227], ["H", 0.3944, 0.0333, 0.8838], ["H", 0.8088, 0.882, 0.8758]]}, "definitions": "The barrier for holes is the channel's valence edge less the insulator's, and that for electrons is the insulator's conduction edge less the channel's. By our own rule, the glass's valence edge passes over one filled level for every 20 anions, which in oxides usually puts it 0.2 to 0.7 eV under the highest, and with nitrogen can put it further. Its conduction edge passes over up to as many empty levels that are spread over fewer than ten atoms.", "run_times": ["r²SCAN and HSE06 on the channel in our DFT code, 2 runs (3 to 12 atoms): 10 to 58 s each on 16 vCPUs (AMD EPYC).", "melt, quench and vibrations of the glass with PET-MAD, 6 runs (108 atoms): 974 to 2,386 s each on 4 vCPUs (AMD EPYC, Intel Xeon).", "r²SCAN relaxation of the glass in our DFT code, 6 runs (108 atoms): 104 to 237 s each on 16 vCPUs (AMD EPYC).", "levels of the glass in our DFT code, once with HSE06 and twice with dielectric-dependent PBE0, 6 runs (108 atoms): 249 to 486 s each on 16 vCPUs (AMD EPYC, Intel Xeon).", "melt and quench of the film with PET-MAD, 16 runs (147 atoms): 894 to 2,949 s each on 4 vCPUs (AMD EPYC, Intel Xeon).", "relaxation of the sheet on the film with PET-MAD and D3, 16 runs (183 atoms): 288 to 731 s each on 4 vCPUs (AMD EPYC, Intel Xeon).", "r²SCAN+rVV10 relaxation of the stack in our DFT code, 16 runs (183 atoms): 102 to 398 s each on 16 vCPUs (AMD EPYC, Intel Xeon)."]}